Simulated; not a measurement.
{"series": "On GaN(0001), with three Cl for every four top Ga atoms, one Ga atom takes one SCH₃ after another", "what_changes": "their number", "about": "These values are gathered from the members' own records, and the series may have further members that aren't given here. A pair of members is compared in the methods that have both. The methods disagree on it if two put it in opposite orders, each by more than any stated margin, and it's otherwise too close to tell if one is within that margin. Signs are counted likewise. A percentage is null where the mean size is within the margin. Agreement between methods doesn't show that they're right.", "quantities": [{"quantity": "the energy to take up the last ligand from its acid, in eV", "methods_and_checks": ["A model of a step in thermal atomic layer etching. Materials and reagents are varied systematically, so this pair needn't be a known or workable etch. Each value is the energy of its equation's right side less the left, so a large positive one is a very unfavourable step. What isn't in square brackets is a gas. Each gas is the one written molecule, though some would condense or form dimers, as those of Al and Ga do strongly. Plane-wave PAW DFT, with no zero-point terms. Learned potentials proposed the structures, r²SCAN+rVV10 converged them, and any other method is a single point on those. RPBE has no dispersion term, so can put a state that dispersion binds, as it does a large adsorbed molecule, far too high. This sort missed our check against the temperatures at which chlorosilanes and TiCl₄ begin to etch fluoride powders, which tests only an order. Over 17 cases, the energy of an atom's whole removal from one flat face in r²SCAN+rVV10 put 28 of 38 like pairs (74%) in the measured order, where the mark was 75% and chance gives 50%. Those cases rest on seven slabs, and no other ligand or sort of surface was tested. With two or more ligands on the atom, one search alone can miss a far lower form. "], "members": [{"member": "1", "note": "[surface] + CH₃SH → [Ga with 1 SCH₃] + HCl. Its own record lists a doubt.", "r²SCAN+rVV10": -0.09, "HSE06-D3(BJ)": -0.19, "rev-vdW-DF2": -0.12, "RPBE": 0.11, "ωB97M-V": -0.11}, {"member": "2", "note": "[Ga with 1 SCH₃] + CH₃SH → [Ga with 2 SCH₃] + HCl. With 2 SCH₃, 4 of the surface's own Cl have gone to new sites, and that state's energy includes this, on which the methods can differ much. With 2 SCH₃, a ligand is mainly bonded to a neighbouring Ga atom. Its own record lists a doubt.", "r²SCAN+rVV10": 0.14, "HSE06-D3(BJ)": 0.02, "rev-vdW-DF2": 0.12, "RPBE": 0.42, "ωB97M-V": 0.17}], "agreement": {"margin": 0.03, "all methods but RPBE": {"on_each_member's_sign": {"agree": 1, "disagree": 0, "too_close_to_tell": 1}, "on_each_pair's_order": {"agree": 1, "disagree": 0}}, "all methods": {"on_each_member's_sign": {"agree": 0, "disagree": 1, "too_close_to_tell": 1}, "on_each_pair's_order": {"agree": 1, "disagree": 0}}, "HSE06-D3(BJ) against r²SCAN+rVV10": {"on_each_member's_sign": {"agree": 1, "disagree": 0, "too_close_to_tell": 1}, "on_each_pair's_order": {"agree": 1, "disagree": 0}, "mean_difference": -0.11, "mean_absolute_difference_as_percent_of_the_mean_size": 95.7, "mean_absolute_difference_in_changes_between_members_as_percent_of_their_mean_size": 8.7}, "rev-vdW-DF2 against r²SCAN+rVV10": {"on_each_member's_sign": {"agree": 2, "disagree": 0}, "on_each_pair's_order": {"agree": 1, "disagree": 0}, "mean_difference": -0.025, "mean_absolute_difference_as_percent_of_the_mean_size": 21.7, "mean_absolute_difference_in_changes_between_members_as_percent_of_their_mean_size": 4.3}, "ωB97M-V against r²SCAN+rVV10": {"on_each_member's_sign": {"agree": 2, "disagree": 0}, "on_each_pair's_order": {"agree": 1, "disagree": 0}, "mean_difference": 0.005, "mean_absolute_difference_as_percent_of_the_mean_size": 21.7, "mean_absolute_difference_in_changes_between_members_as_percent_of_their_mean_size": 21.7}, "RPBE against r²SCAN+rVV10": {"on_each_member's_sign": {"agree": 1, "disagree": 1}, "on_each_pair's_order": {"agree": 1, "disagree": 0}, "mean_difference": 0.24, "mean_absolute_difference_as_percent_of_the_mean_size": 208.7, "mean_absolute_difference_in_changes_between_members_as_percent_of_their_mean_size": 34.8}}}]}